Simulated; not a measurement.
{"formula": "PrRu2Ge2", "space_group": "I4/mmm", "property": "optical response and colour of a metal", "method": {"name": "r²SCAN", "program": "our DFT code", "known_error": "In our tests on 21 metals, its reflectance near 633 nm missed the measured one by 4 percentage points in the median, but by 19 to 28 in copper, TiN and AuAl₂, and in an earlier test by 38 in VN."}, "notes": ["The spectrum is that of independent particles, without local fields or spin–orbit coupling. The free electrons' damping isn't calculated, but taken as 0.1 eV. The transitions between bands are smeared by 0.1 eV, and their lifetimes, which would smooth peaks and dips, are left out.", "A reflectance is a flat surface's at normal incidence, and the colour is that of its mirror reflection in daylight. They and ε are means over polarisations. The film is free-standing and has that mean ε, and the sunlight is AM1.5G. The sphere is far smaller than the wavelength, and a value for a range is a mean over photon energy.", "The 4f electrons of Pr are held in the core, so every transition from or to them is missing.", "The lowest plasmon is taken as the first energy at which ε₁ rises through zero with an ε₂ under 2, or under 5 if that zero is sharp. The strongest peak of energy loss can lie far higher. Over 8 eV ε₁ often grazes zero, so the plasmon can be many eV wide, and another zero could have counted. Its energy hasn't been tested against measurement.", "The remaining notes are on the crystal's structure and ground state.", "Pr is calculated as trivalent, with its 4f electrons held in the core, so their moment and levels are left out. Its PAW file is pslibrary's, regenerated with an added f projector that was set by agreement with VASP."], "structure": {"cell": {"a": 4.285, "c": 10.066}, "sites": [["Pr", "2a", 0, 0, 0], ["Ru", "4d", 0, 0.5, 0.25], ["Ge", "4e", 0, 0, 0.3648]], "relaxed_in": "r²SCAN", "starting_structure": "a calculated one from the Materials Project"}, "values": {"unscreened_plasma_energy_of_free_electrons_eV": 4.42, "least_unscreened_plasma_energy_over_polarisations_eV": 3.63, "polarisation_of_plasmon_and_onset": "along c", "lowest_plasmon_eV": 15.17, "interband_onset_eV": null, "reflectance_percent": {"450 nm": 40, "550 nm": 45, "633 nm": 49, "650 nm": 49}, "permittivity_at_633_nm": {"ε1": 4.4, "ε2": 17}, "interband_ε2": {"0.5 eV": 30, "0.75 eV": 30, "1 eV": 16, "1.25 eV": 12, "1.5 eV": 11, "2 eV": 16, "3 eV": 9.4, "5 eV": 9.4}, "colour_CIELAB": {"L*": 73, "a*": 2, "b*": 7, "C*": 7}, "sunlight_absorbed_by_an_opaque_piece_percent": 50, "daylight_through_a_10_nm_film_percent": 30, "width_of_hyperbolic_range_eV": 0.0, "absorption_of_a_small_sphere_in_water_um2_per_um3": {"400 to 700 nm": 17, "700 to 1350 nm": 7.7}, "mean_interband_ε2_from_800_to_2500_nm": 19}, "ground_state": {"method": "r²SCAN", "program": "our DFT code", "energy_above_hull_meV_per_atom": 0, "magnetic_order_without_4f_moments": "none"}, "notes_on_the_results": {"notes": ["The free electrons' plasma energy is 4.42 eV (3.6 across c and 5.7 along c). The plasmon is given for light polarised along c, where the crystal conducts best. That polarisation's ε₁ first rises through zero at 2.27 eV, but with an ε₂ of 6.1 that is too damped to count as a plasmon. The lowest zero that is sharp, or has little loss, is the plasmon at 15.17 eV.", "Up to 8 eV, the mean ε₂ of the transitions between bands has local peaks of 32 at 0.6 eV, 17 at 1.9 eV, 13 at 4.3 eV and 10 at 7.2 eV. For light polarised along c, the ε₂ of the transitions between bands is already over 1 at 0.3 eV, the lowest energy that is looked at, so no onset is given. A clear window, in which it stays under 1 just above the plasmon, is looked for only where the plasmon lies under 5 eV.", "At 633 nm, by axis, ε is 7.5 + 20i across c and −1.9 + 11i along c.", "Between 0.5 and 5 eV, a small sphere of it in water absorbs with its most prominent peak at 3.62 eV, where its cross-section for each volume is 29 μm² per μm³ and ε is 0.78 + 8.2i for the polarisation that absorbs most. By 5 eV that cross-section has risen further, to 44. The sphere's plasmon needs ε₁ near −3.5 and a small ε₂.", "From 1.14 eV to 2.27 eV, ε₁ is negative for one polarisation and positive for another, and that is the widest of several such stretches. But to count as hyperbolic it has to be larger in size than ε₂ in both, and no such range is 0.05 eV wide. Within that stretch it comes nearest at 1.41 eV, where ε is 6.9 + 13i across c and −5.9 + 11i along c."]}, "run_times": {"this_property": ["Our DFT code, r²SCAN single point with independent-particle optics (5 atoms, 600 k-points, 43 empty bands): 4.3 min on 4 vCPUs (AMD EPYC)."]}}